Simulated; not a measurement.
{"material": "amorphous Sn₄₅Ga₃₇In₁₈ oxide", "family": "amorphous oxide semiconductors", "design": {"base": "Sn", "second": "In", "second_percent": 18, "third": "Ga", "third_percent": 37, "fourth": null, "fourth_percent": 0}, "nominal_atomic_percent": {"Ga": 13.58, "In": 6.61, "O": 63.3, "Sn": 16.51}, "method": "One cell of this glass, which learned potentials quenched from the melt and DFT then relaxed. One cell's values scatter about the glass's. Springs kept the hot anions from pairing. So fast a quench leaves more disorder than a real glass has, and the composition may really crystallise or unmix. VASP then calculated the cells in r²SCAN+rVV10 at one k-point, without spin. A cell counts as relaxed if no force is over 0.15 eV/Å. A learned potential proposes how the ions follow a strain or a field, and directions in which it slides are pinned. That can leave one cell's modulus a fifth too high. The moduli are Voigt's averages, an upper bound. Neighbours are counted within 1.32 times the cation's usual distance to its three nearest anions, and their means are over the cations. The mean bond length averages each kind of bond's median. The formation energy is from the elements' crystals and molecules, whose runs had their own cutoff and k-meshes, with no correction. The electrons' responses are plain r²SCAN's. ε∞ is from our DFT code, by perturbation theory on a 3×3×3 mesh, with the cells as VASP had relaxed them. The ions' part of κ is VASP's, with Born charges from a finite field at one k-point. The spectrum is VASP's, of independent electrons on a 3×3×3 mesh, with the empty bands raised by HSE06's shift. Tauc's line is fitted where α is 30,000 to 200,000 per cm, and no gap is given where it ends well below the cells' lowest transitions. The index is at 633 nm, from our DFT code's ε∞, with that spectrum's dispersion.", "check_against_measurements": {"summary": "Against measurements on dense films and bulk glasses of oxides and oxynitrides, this method's mean error, and its root-mean-square error in a change, were: density 1% low and 5% (45 cases); Young's modulus 18% low and 21% (29 cases); index 1% high and 3% (34 cases); dielectric constant κ 3% low and 37% (76 cases); Tauc gap 13% low and 23% (31 cases, and 1 with no value). Over amorphous materials of all sorts, they were 1% high and 2% for 50 bond lengths, and 1% high and 13% for 53 coordination numbers. No formation energy or thermal conductivity was compared. Those cases had ε∞ from VASP's finite field at one k-point, so the index and κ with our DFT code's ε∞ haven't been compared with measurements.", "properties": {"density": {"bar": "met", "least_change_taken_as_resolved": "12%"}, "Young's modulus": {"bar": "missed, with an error in a change of 21% (23% among films), against a bar of 11% and 64% for predicting no change", "least_change_taken_as_resolved": "26%"}, "refractive index": {"bar": "missed, with an error in a change of 4.1% among films, against a bar of 3.5% and 19% for predicting no change", "least_change_taken_as_resolved": "7%"}, "dielectric constant κ": {"bar": "missed, with an error in a change of 37% (45% among films), against a bar of 15% and 90% for predicting no change", "least_change_taken_as_resolved": "57%"}, "mean bond length": {"bar": "missed, with an error in a change of 2.7% among films, against a bar of 2% and 22% for predicting no change", "least_change_taken_as_resolved": "4%"}, "mean coordination number": {"bar": "missed, with an error in a change of 13% (15% among films), against a bar of 10% and 69% for predicting no change", "least_change_taken_as_resolved": "17%"}}}, "atoms_in_the_cell": {"Ga": 13, "In": 7, "O": 62, "Sn": 16}, "density_g_per_cm3": 6.305, "youngs_modulus_gpa": 120.6, "mean_coordination": 5.444, "mean_bond_length_angstrom": 2.029, "formation_energy_ev_per_atom": -1.836, "static_dielectric_constant": 14.214, "refractive_index": 2.092, "bulk_modulus_gpa": 116.38, "shear_modulus_gpa": 45.431, "electronic_dielectric_constant": 4.162, "hse06_gap_between_levels_at_gamma_ev": 2.147, "failures": [], "structure_from_the_learned_potential": {"cubic_cell_side_angstrom": 10.681, "positions_angstrom": {"Ga": [[4.685, 4.836, 2.109], [10.25, 2.129, 4.175], [8.882, 3.861, 6.738], [2.923, 5.364, 6.334], [10.285, 2.031, 8.896], [2.911, 3.059, 8.478], [2.115, 0.401, 4.239], [1.945, 5.522, 9.682], [0.417, 7.996, 3.588], [2.584, 3.411, 3.995], [8.029, 0.962, 6.381], [7.987, 8.551, 4.873], [8.382, 0.087, 9.919]], "In": [[8.942, 7.473, 1.454], [6.006, 6.116, 5.294], [7.918, 7.949, 8.16], [10.442, 3.989, 1.676], [4.922, 0.849, 5.284], [7.677, 0.452, 2.669], [5.575, 10.374, 10.492]], "O": [[3.68, 0.996, 10.638], [7.048, 7.793, 6.25], [7.297, 4.468, 9.304], [5.838, 4.765, 3.527], [8.661, 4.473, 0.712], [1.606, 7.131, 0.213], [0.816, 3.288, 3.401], [10.286, 4.943, 5.737], [7.734, 2.55, 7.505], [3.695, 6.362, 9.414], [10.285, 6.252, 2.649], [10.237, 8.982, 2.26], [7.638, 6.906, 3.716], [5.565, 4.308, 0.569], [6.868, 2.363, 2.088], [2.821, 3.808, 10.236], [4.524, 6.207, 6.76], [9.419, 7.285, 10.088], [3.794, 1.471, 7.84], [3.217, 4.919, 4.636], [8.855, 10.107, 5.535], [6.243, 0.443, 6.883], [7.016, 9.31, 3.455], [1.45, 1.754, 8.863], [9.981, 8.491, 7.562], [2.101, 4.508, 7.706], [1.389, 9.687, 8.104], [4.651, 9.212, 1.463], [2.206, 7.924, 3.07], [8.938, 6.049, 7.745], [4.738, 3.852, 8.334], [1.863, 6.886, 5.868], [0.658, 1.041, 5.29], [1.188, 9.304, 4.943], [3.727, 10.115, 4.304], [1.939, 0.643, 2.401], [3.785, 8.978, 6.697], [8.907, 1.848, 10.207], [4.866, 7.512, 4.201], [5.535, 2.91, 5.749], [7.005, 7.349, 1.002], [4.126, 9.34, 9.361], [9.696, 1.0, 2.754], [6.21, 1.673, 9.759], [9.838, 7.504, 4.968], [1.019, 6.749, 8.501], [10.036, 10.021, 10.381], [3.13, 1.875, 4.742], [7.635, 4.747, 5.505], [9.985, 3.733, 8.27], [7.257, 9.707, 8.993], [6.893, 1.188, 4.422], [0.595, 2.103, 0.731], [8.874, 3.799, 3.315], [9.607, 0.682, 7.747], [4.33, 6.596, 1.663], [7.394, 10.402, 0.807], [3.399, 3.481, 2.284], [1.782, 9.676, 0.172], [6.121, 7.077, 8.875], [0.376, 4.847, 10.505], [8.977, 2.389, 5.448]], "Sn": [[2.978, 8.138, 1.19], [4.421, 7.785, 8.076], [9.108, 5.59, 4.197], [2.737, 0.137, 9.034], [0.014, 10.164, 6.505], [0.276, 0.095, 1.395], [7.24, 3.044, 0.228], [0.475, 8.418, 9.574], [9.282, 5.192, 9.566], [0.012, 6.67, 6.762], [5.879, 7.897, 2.494], [5.447, 5.291, 9.524], [2.576, 2.303, 0.916], [3.14, 8.287, 4.942], [6.946, 3.195, 4.154], [5.803, 2.251, 7.78]]}}, "structure_relaxed_by_dft": {"cubic_cell_side_angstrom": 10.662, "positions_angstrom": {"Ga": [[4.679, 4.821, 2.12], [10.219, 2.146, 4.158], [8.866, 3.865, 6.738], [2.91, 5.355, 6.318], [10.277, 2.035, 8.909], [2.91, 3.055, 8.465], [2.093, 0.397, 4.243], [1.943, 5.514, 9.658], [0.414, 7.981, 3.567], [2.592, 3.4, 3.997], [8.013, 0.952, 6.391], [7.971, 8.528, 4.858], [8.361, 0.09, 9.873]], "In": [[8.901, 7.462, 1.452], [5.979, 6.077, 5.289], [7.902, 7.928, 8.141], [10.439, 4.008, 1.671], [4.91, 0.838, 5.286], [7.658, 0.44, 2.66], [5.569, 10.359, 10.482]], "O": [[3.687, 0.992, 10.621], [7.029, 7.753, 6.231], [7.287, 4.472, 9.288], [5.855, 4.75, 3.523], [8.645, 4.484, 0.727], [1.588, 7.128, 0.21], [0.826, 3.302, 3.39], [10.289, 4.927, 5.719], [7.723, 2.553, 7.516], [3.686, 6.366, 9.405], [10.282, 6.241, 2.635], [10.202, 8.974, 2.246], [7.641, 6.885, 3.674], [5.56, 4.292, 0.577], [6.855, 2.353, 2.09], [2.819, 3.808, 10.233], [4.509, 6.2, 6.756], [9.39, 7.275, 10.063], [3.795, 1.46, 7.821], [3.243, 4.92, 4.616], [8.839, 10.086, 5.523], [6.225, 0.442, 6.885], [6.991, 9.284, 3.441], [1.459, 1.746, 8.855], [9.956, 8.479, 7.545], [2.084, 4.501, 7.691], [1.388, 9.674, 8.076], [4.648, 9.199, 1.46], [2.206, 7.923, 3.049], [8.925, 6.028, 7.714], [4.729, 3.855, 8.335], [1.857, 6.878, 5.838], [0.639, 1.061, 5.299], [1.181, 9.295, 4.935], [3.724, 10.095, 4.283], [1.928, 0.643, 2.399], [3.781, 8.972, 6.681], [8.891, 1.852, 10.213], [4.858, 7.48, 4.195], [5.536, 2.917, 5.742], [6.967, 7.301, 0.977], [4.119, 9.316, 9.352], [9.676, 0.998, 2.745], [6.206, 1.668, 9.752], [9.815, 7.491, 4.959], [1.027, 6.752, 8.473], [10.02, 10.008, 10.343], [3.119, 1.869, 4.776], [7.632, 4.75, 5.5], [9.978, 3.731, 8.266], [7.221, 9.688, 8.958], [6.863, 1.164, 4.412], [0.587, 2.103, 0.716], [8.874, 3.776, 3.309], [9.581, 0.675, 7.759], [4.307, 6.576, 1.656], [7.399, 10.352, 0.801], [3.417, 3.442, 2.292], [1.783, 9.676, 0.16], [6.115, 7.07, 8.861], [0.375, 4.845, 10.483], [8.931, 2.387, 5.435]], "Sn": [[2.975, 8.129, 1.17], [4.419, 7.777, 8.062], [9.1, 5.574, 4.186], [2.739, 0.132, 9.017], [0.012, 10.151, 6.496], [0.265, 0.101, 1.383], [7.234, 3.045, 0.238], [0.467, 8.411, 9.549], [9.263, 5.19, 9.552], [0.014, 6.662, 6.74], [5.86, 7.868, 2.481], [5.439, 5.294, 9.529], [2.574, 2.291, 0.917], [3.14, 8.274, 4.922], [6.948, 3.172, 4.163], [5.793, 2.258, 7.776]]}}, "run_times": ["r²SCAN response to a field in our DFT code, 4 runs (98 to 101 atoms): 27 to 34 s each on one H100."]}